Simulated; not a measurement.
{"formula": "CaMoO3", "space_group": "P2_1/c", "property": "surface energy and band edges", "of": {"face": "(1 0 0)", "terminations": ["O, with Mo at 0.40 Å and O at 0.80 Å beneath it as cut", "CaO, with O at 1.56 Å beneath it as cut"]}, "method": {"name": "r²SCAN+U (U = 2.7 eV on Mo) on a slab", "program": "dft"}, "notes": ["Those differ slightly, which adds to the error of any difference between the runs, and can by itself fail a check.", "The cut breaks 19.3 Ca–O (2.35 to 2.74 Å) and 6.4 Mo–O (2.00 Å) bonds per nm², for the two new faces together.", "The slab's two sides differ, so its energy and stress are their means, and any pair of numbers is in the order of the terminations.", "With a U, the d or f electrons at a face may have several states, and no other was sought.", "The slab is bare and stoichiometric. A learned potential (PET-OMat) chose its cut.", "The remaining notes are on the crystal's structure and ground state.", "The gap in r²SCAN+U may be too narrow, but a U on Mo or W can also open a gap in a crystal that is really a metal.", "r²SCAN+U can choose the wrong magnetic order, or give one to a crystal that really has none."], "caution": "Some of these results are doubtful; see the notes after them.", "values": {"mean_surface_energy_J_per_m2": null, "ionisation_energy_eV": null, "electron_affinity_eV": null}, "structure": {"cell": {"a": 7.711, "b": 5.466, "c": 5.692, "beta": 89.97}, "sites": [["Ca", "4e", 0.2502, 0.0164, 0.4458], ["Mo", "2a", 0, 0, 0], ["Mo", "2b", 0.5, 0, 0], ["O", "4e", 0.0486, 0.2037, 0.6957], ["O", "4e", 0.2503, 0.5951, 0.5308], ["O", "4e", 0.4482, 0.1933, 0.709]], "relaxed_in": "r²SCAN+U (U = 2.7 eV on Mo)", "starting_structure": "a calculated one from the Alexandria database", "slab": {"atoms": 60, "thickness_A": 23.1, "surface_cell": {"a": 5.47, "b": 5.69, "gamma": 90.0}}}, "ground_state": {"method": "r²SCAN+U", "program": "dft", "energy_above_hull_meV_per_atom": 0, "magnetic_order": "antiferromagnetic"}, "notes_on_the_results": {"notes": ["As cut, the slab has an electric field inside, from a polar cut or from charge that passes between its sides, and it wasn't relaxed. Another termination of this face needn't have one. Such a field tilts a slab's levels, and makes its energy depend on its thickness. So its figures are unreliable, and none is given as a value.", "The remaining notes are on the crystal's structure and ground state.", "The crystal's structure is within 0.1 Å of space group Pnma."], "on_the_method": {"known_error": "None applies, since it gives no value."}}, "run_times": {"this_property": ["The learned potential PET-OMat, first guess at the structure, which DFT may not use (20 atoms): 8 s on 4 vCPUs (AMD EPYC).", "The learned potential PET-OMat, screening and relaxations of candidate slabs, 3 runs (at most 96 atoms): from 99 s (1 face) to 6.2 min (14 faces) on 16 vCPUs (AMD EPYC), summing to 9.7 min.", "r²SCAN+U single point, 15 runs (spin-polarised): from 12 s (20 atoms, 60 k-points) to 2.3 min (60 atoms, 30 k-points, cell with vacuum) on 16 vCPUs (AMD EPYC), summing to 13 min.", "r²SCAN+U relaxation in a fixed cell, 10 runs (spin-polarised): from 36 s (20 atoms, 60 k-points, 6 steps) to 4.3 min (40 atoms, 9 k-points, cell with vacuum, 11 steps) on 16 vCPUs (AMD EPYC), summing to 19 min.", "r²SCAN+U single point with band energies, 4 runs (spin-polarised): from 10 s (20 atoms, 36 k-points, bands at 1 k-point) to 4.2 min (60 atoms, 30 k-points, bands at 38 k-points, cell with vacuum) on 16 vCPUs (AMD EPYC), summing to 9.3 min.", "HSE06 single point with band energies (20 atoms, 36 k-points, bands at 4 k-points, spin-polarised): 79 s on 16 vCPUs (AMD EPYC).", "PBEsol+U single point, 2 runs (20 atoms, 12 k-points, spin-polarised): 7 s each on 4 vCPUs (Intel Xeon).", "PBEsol+U search for the lowest filling of the orbitals (20 atoms, 12 k-points, spin-polarised, light settings): 39 s on 4 vCPUs (Intel Xeon).", "HSE06 single point with band energies (20 atoms, 36 k-points, bands at 4 k-points, spin-polarised): 6.2 min on 16 vCPUs (AMD EPYC).", "HSE06 single point, 3 runs (40 atoms, spin-polarised, cell with vacuum): from 30 min (6 k-points) to 54 min (9 k-points) on 16 vCPUs (AMD EPYC), summing to 2.0 h.", "r²SCAN+U single point, 2 runs (60 atoms, spin-polarised, cell with vacuum): 3.2 min (16 k-points) and 48 min (100 k-points) on 32 vCPUs (AMD EPYC).", "Together these used 75 vCPU-hours.", "These runs were for 4 cuts of its faces together."]}}